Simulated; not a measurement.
{"formula": "Pr2(C2O4)3·6H2O", "space_group": "P2_1/c", "property": "electric field gradients and quadrupole couplings", "method": {"name": "r²SCAN+rVV10", "program": "our DFT code", "known_error": "In our tests on 74 crystals, 83 quadrupole couplings of various elements lay typically 10% from the measured ones, and within 25% four times in five, though small ones can be far off."}, "notes": ["The gradients are for atoms at rest. Vzz is the tensor's principal value of largest size. A coupling is the size of eQVzz/h, for the isotope's tabulated quadrupole moment Q (Stone, IAEA, INDC(NDS)-0833, 2021). A site's number counts its element's sites in the structure's order.", "Our tests had no ²H. Where water or a CH₃, NH₃ or NH₄ group turns, a measured coupling is an average, and can be far smaller.", "Any hyperfine field from the 4f moments of Pr is left out.", "The remaining notes are on the crystal's structure and ground state.", "Pr is calculated as trivalent, with its 4f electrons held in the core, so their moment and levels are left out. Its PAW file is pslibrary's, regenerated with an added f projector that was set by agreement with VASP.", "Pr's filled 4f level can really lie above the anions' bands, and narrow the gap greatly.", "The gap in r²SCAN+rVV10 is usually too narrow, unless a real 4f level lies inside it."], "caution": "Some of these results are doubtful; see the notes after them.", "values": {"sites": {"Pr": {"Vzz_1e21_V_per_m2": null}, "H1": {"Vzz_1e21_V_per_m2": 3.45, "asymmetry": 0.13, "isotope": "2H", "quadrupole_coupling_size_MHz": 0.238, "highest_NQR_line_MHz": 0.186}, "H2": {"Vzz_1e21_V_per_m2": 3.35, "asymmetry": 0.11, "isotope": "2H", "quadrupole_coupling_size_MHz": 0.231, "highest_NQR_line_MHz": 0.18}, "H3": {"Vzz_1e21_V_per_m2": 3.14, "asymmetry": 0.14, "isotope": "2H", "quadrupole_coupling_size_MHz": 0.217, "highest_NQR_line_MHz": 0.17}, "H4": {"Vzz_1e21_V_per_m2": 3.55, "asymmetry": 0.09, "isotope": "2H", "quadrupole_coupling_size_MHz": 0.245, "highest_NQR_line_MHz": 0.189}, "H5": {"Vzz_1e21_V_per_m2": 3.45, "asymmetry": 0.11, "isotope": "2H", "quadrupole_coupling_size_MHz": 0.238, "highest_NQR_line_MHz": 0.185}, "H6": {"Vzz_1e21_V_per_m2": 3.31, "asymmetry": 0.1, "isotope": "2H", "quadrupole_coupling_size_MHz": 0.228, "highest_NQR_line_MHz": 0.177}, "C1": {"Vzz_1e21_V_per_m2": 3.62, "asymmetry": 0.25}, "C2": {"Vzz_1e21_V_per_m2": 3.82, "asymmetry": 0.35}, "C3": {"Vzz_1e21_V_per_m2": 3.72, "asymmetry": 0.24}, "O1": {"Vzz_1e21_V_per_m2": -11.5, "asymmetry": 0.65, "Vzz_axis": "at 88° to its shortest bond (to C)", "isotope": "17O", "quadrupole_coupling_size_MHz": 7.12, "highest_NQR_line_MHz": 2.0}, "O2": {"Vzz_1e21_V_per_m2": -10.4, "asymmetry": 0.85, "Vzz_axis": "at 89° to its shortest bond (to C)", "isotope": "17O", "quadrupole_coupling_size_MHz": 6.44, "highest_NQR_line_MHz": 1.75}, "O3": {"Vzz_1e21_V_per_m2": -11.5, "asymmetry": 0.63, "Vzz_axis": "at 89° to its shortest bond (to C)", "isotope": "17O", "quadrupole_coupling_size_MHz": 7.09, "highest_NQR_line_MHz": 2.0}, "O4": {"Vzz_1e21_V_per_m2": -12.7, "asymmetry": 0.33, "Vzz_axis": "at 87° to its shortest bond (to C)", "isotope": "17O", "quadrupole_coupling_size_MHz": 7.89, "highest_NQR_line_MHz": 2.32}, "O5": {"Vzz_1e21_V_per_m2": -13.0, "asymmetry": 0.81, "Vzz_axis": "at 87° to the line to its nearest atom, an H", "isotope": "17O", "quadrupole_coupling_size_MHz": 8.07, "highest_NQR_line_MHz": 2.2}, "O6": {"Vzz_1e21_V_per_m2": -12.5, "asymmetry": 0.86, "Vzz_axis": "at 88° to the line to its nearest atom, an H", "isotope": "17O", "quadrupole_coupling_size_MHz": 7.72, "highest_NQR_line_MHz": 2.09}, "O7": {"Vzz_1e21_V_per_m2": -11.1, "asymmetry": 0.63, "Vzz_axis": "at 88° to its shortest bond (to C)", "isotope": "17O", "quadrupole_coupling_size_MHz": 6.88, "highest_NQR_line_MHz": 1.93}, "O8": {"Vzz_1e21_V_per_m2": -12.0, "asymmetry": 0.9, "Vzz_axis": "at 89° to the line to its nearest atom, an H", "isotope": "17O", "quadrupole_coupling_size_MHz": 7.42, "highest_NQR_line_MHz": 2.0}, "O9": {"Vzz_1e21_V_per_m2": -12.4, "asymmetry": 0.46, "Vzz_axis": "at 86° to its shortest bond (to C)", "isotope": "17O", "quadrupole_coupling_size_MHz": 7.69, "highest_NQR_line_MHz": 2.22}}}, "structure": {"cell": {"a": 9.855, "b": 8.006, "c": 10.101, "beta": 98.24}, "sites": [["Pr", "4e", 0.1856, 0.1027, 0.4397], ["H", "4e", 0.1328, 0.7258, 0.4769], ["H", "4e", 0.2555, 0.0792, 0.103], ["H", "4e", 0.2663, 0.7238, 0.4025], ["H", "4e", 0.3761, 0.5088, 0.4229], ["H", "4e", 0.406, 0.1398, 0.097], ["H", "4e", 0.3885, 0.5669, 0.2781], ["C", "4e", 0.023, 0.5828, 0.6657], ["C", "4e", 0.0835, 0.0888, 0.736], ["C", "4e", 0.4928, 0.522, 0.0735], ["O", "4e", 0.0047, 0.1699, 0.9381], ["O", "4e", 0.0557, 0.0081, 0.6277], ["O", "4e", 0.1273, 0.4949, 0.698], ["O", "4e", 0.1879, 0.175, 0.7663], ["O", "4e", 0.185, 0.7113, 0.918], ["O", "4e", 0.3137, 0.1356, 0.0455], ["O", "4e", 0.3762, -0.0036, 0.6077], ["O", "4e", 0.4034, 0.604, 0.3719], ["O", "4e", 0.4025, 0.0724, 0.3526]], "relaxed_in": "r²SCAN+rVV10", "starting_structure": "a measured one from the Crystallography Open Database"}, "ground_state": {"method": "r²SCAN+rVV10", "program": "our DFT code", "energy_above_hull_meV_per_atom": 29, "magnetic_order_without_4f_moments": "none"}, "notes_on_the_results": {"notes": ["In 10²¹ V/m², Vzz comes out as +9.06 (asymmetry 0.31) at Pr. That isn't given as a value, since the 4f electrons are frozen as a round shell, which leaves out their own gradient.", "By Löwdin's projections, O4's p orbital along the axis of Vzz holds 1.80 electrons, and the two across it 1.49 each on average; O5's p orbital along the axis of Vzz holds 1.93 electrons, and the two across it 1.57 each on average; O6's p orbital along the axis of Vzz holds 1.89 electrons, and the two across it 1.58 each on average. These counts move charge from anions to cations, so they compare only between sites with like neighbours, and to about 0.03 electron. In our tests such counts followed large changes of a gradient, but not always those of about 10%.", "Where the asymmetry is near 1, Vzz's sign and axis say little."]}, "run_times": {"this_property": ["Our DFT code, r²SCAN+rVV10 single point with electric field gradients (76 atoms, 54 k-points): 38 s on 16 vCPUs (AMD EPYC).", "Our DFT code, r²SCAN+rVV10 single point (76 atoms, 54 k-points): 61 s on 16 vCPUs (AMD EPYC).", "Together these used 26 vCPU-minutes."]}}